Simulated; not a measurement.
{"formula": "Sr4Zr3O10", "space_group": "I4/mmm", "property": "infrared spectrum", "method": {"name": "r²SCAN, from the harmonic vibrations at Γ and the Born charges", "program": "dft", "known_error": "In our tests of r²SCAN on 200 measured infrared and Raman lines of 41 crystals, half of the frequencies were within 1.6% and nine in ten within 7%, soft ones worst, but no intensity was compared with a measurement."}, "notes": ["By symmetry, the optical modes are 6A1g + B1g + 7Eg, seen in Raman spectra alone; 7A2u + 9Eu, seen in infrared spectra alone; and 2B2u, seen in neither.", "Only a few kinds of bond are examined in naming a mode's motion, so it may also stretch others.", "The lines are at their harmonic, transverse frequencies, and a negative one is imaginary. Stability away from Γ wasn't calculated. Intensities are areas, averaged over directions and for a mole of the formula as it's written. A relative one has the largest as 100, and is null where symmetry forbids the line. Brackets give the direction of the field that is absorbed. Only the main shares of the kinetic energy are given.", "The remaining notes are on the crystal's structure and ground state.", "The gap in r²SCAN is typically 20 to 30% too narrow, by our tests."], "caution": "Some of these results are doubtful; see the notes after them.", "structure": {"cell": {"a": 4.142, "c": 29.234}, "sites": [["Sr", "4e", 0, 0, 0.2958], ["Sr", "4e", 0, 0, 0.4302], ["Zr", "2a", 0, 0, 0], ["Zr", "4e", 0, 0, 0.1428], ["O", "4c", 0, 0.5, 0], ["O", "4e", 0, 0, 0.071], ["O", "4e", 0, 0, 0.2138], ["O", "8g", 0, 0.5, 0.1413]], "relaxed_in": "r²SCAN", "starting_structure": "a calculated one from the Alexandria database"}, "values": {"infrared_active_lines": 16, "strongest_line_cm-1": null, "as_calculated_for_the_unstable_structure": {"strongest_line_cm-1": 573, "its_intensity_km_per_mol": 5982, "total_intensity_km_per_mol": 20540, "highest_polar_longitudinal_frequency_cm-1": 754, "lines": [{"frequency_cm-1": -48, "symmetry": "Eu (⊥ c)", "relative_intensity": 52, "raman_active": false, "kinetic_energy": "Sr 55%, O 43%"}, {"frequency_cm-1": 26, "symmetry": "Eg", "relative_intensity": null, "raman_active": true, "kinetic_energy": "Sr 91%"}, {"frequency_cm-1": 41, "symmetry": "Eu (⊥ c)", "relative_intensity": 9, "raman_active": false, "kinetic_energy": "Sr 68%, O 24%"}, {"frequency_cm-1": 50, "symmetry": "Eg", "relative_intensity": null, "raman_active": true, "kinetic_energy": "Sr 73%"}, {"frequency_cm-1": 79, "symmetry": "Eu (⊥ c)", "relative_intensity": 2, "raman_active": false, "kinetic_energy": "O 69%, Zr 30%"}, {"frequency_cm-1": 86, "symmetry": "Eg", "relative_intensity": null, "raman_active": true, "kinetic_energy": "O 55%, Zr 31%"}, {"frequency_cm-1": 95, "symmetry": "A2u (∥ c)", "relative_intensity": 15, "raman_active": false, "kinetic_energy": "Sr 62%, O 28%"}, {"frequency_cm-1": 131, "symmetry": "A1g", "relative_intensity": null, "raman_active": true, "kinetic_energy": "Sr 88%"}, {"frequency_cm-1": 136, "symmetry": "Eu (⊥ c)", "relative_intensity": 2, "raman_active": false, "kinetic_energy": "O 81%"}, {"frequency_cm-1": 145, "symmetry": "A2u (∥ c)", "relative_intensity": 4, "raman_active": false, "kinetic_energy": "Sr 67%, O 20%"}, {"frequency_cm-1": 155, "symmetry": "B2u", "relative_intensity": null, "raman_active": false, "kinetic_energy": "O 100%"}, {"frequency_cm-1": 164, "symmetry": "A1g", "relative_intensity": null, "raman_active": true, "kinetic_energy": "Zr 64%, O 25%"}, {"frequency_cm-1": 168, "symmetry": "Eu (⊥ c)", "relative_intensity": 1, "raman_active": false, "kinetic_energy": "O 77%, Zr 21%"}, {"frequency_cm-1": 173, "symmetry": "Eg", "relative_intensity": null, "raman_active": true, "kinetic_energy": "O 90%"}, {"frequency_cm-1": 187, "symmetry": "A1g", "relative_intensity": null, "raman_active": true, "kinetic_energy": "Sr 98%"}, {"frequency_cm-1": 195, "symmetry": "B1g", "relative_intensity": null, "raman_active": true, "kinetic_energy": "O 100%"}, {"frequency_cm-1": 200, "symmetry": "B2u", "relative_intensity": null, "raman_active": false, "kinetic_energy": "O 100%"}, {"frequency_cm-1": 200, "symmetry": "Eu (⊥ c)", "relative_intensity": 8, "raman_active": false, "kinetic_energy": "O 50%, Zr 45%"}, {"frequency_cm-1": 210, "symmetry": "A2u (∥ c)", "relative_intensity": 3, "raman_active": false, "kinetic_energy": "Zr 49%, O 35%, Sr 17%"}, {"frequency_cm-1": 213, "symmetry": "Eu (⊥ c)", "relative_intensity": 54, "raman_active": false, "kinetic_energy": "Zr 45%, O 44%"}, {"frequency_cm-1": 216, "symmetry": "Eg", "relative_intensity": null, "raman_active": true, "kinetic_energy": "O 44%, Zr 43%"}, {"frequency_cm-1": 235, "symmetry": "Eg", "relative_intensity": null, "raman_active": true, "kinetic_energy": "O 94%"}, {"frequency_cm-1": 258, "symmetry": "A2u (∥ c)", "relative_intensity": 41, "raman_active": false, "kinetic_energy": "Zr 51%, O 43%"}, {"frequency_cm-1": 394, "symmetry": "A1g", "relative_intensity": null, "raman_active": true, "kinetic_energy": "O 80%, Zr 19%"}, {"frequency_cm-1": 414, "symmetry": "A2u (∥ c)", "relative_intensity": 0, "raman_active": false, "kinetic_energy": "O 63%, Zr 37%"}, {"frequency_cm-1": 520, "symmetry": "A2u (∥ c)", "relative_intensity": 47, "raman_active": false, "kinetic_energy": "O 97%", "motion": "stretches Zr–O"}, {"frequency_cm-1": 566, "symmetry": "Eu (⊥ c)", "relative_intensity": 1, "raman_active": false, "kinetic_energy": "O 96%", "motion": "stretches Zr–O"}, {"frequency_cm-1": 570, "symmetry": "Eg", "relative_intensity": null, "raman_active": true, "kinetic_energy": "O 96%", "motion": "stretches Zr–O"}, {"frequency_cm-1": 573, "symmetry": "Eu (⊥ c)", "relative_intensity": 100, "raman_active": false, "kinetic_energy": "O 97%", "motion": "stretches Zr–O"}, {"frequency_cm-1": 616, "symmetry": "A1g", "relative_intensity": null, "raman_active": true, "kinetic_energy": "O 91%", "motion": "stretches Zr–O"}, {"frequency_cm-1": 722, "symmetry": "A2u (∥ c)", "relative_intensity": 3, "raman_active": false, "kinetic_energy": "O 94%", "motion": "stretches Zr–O"}, {"frequency_cm-1": 762, "symmetry": "A1g", "relative_intensity": null, "raman_active": true, "kinetic_energy": "O 97%", "motion": "stretches Zr–O"}]}}, "ground_state": {"method": "r²SCAN", "program": "dft", "energy_above_hull_meV_per_atom": 40, "magnetic_order": "none"}, "notes_on_the_results": {"notes": ["No line or strength counts as a value, since the structure is unstable.", "The Born charges, as means over directions and each element's atoms, are 2.49 for Sr, 5.75 for Zr and −2.72 for O. A line's dipole needn't follow from the mean Born charges, since their principal values run from −4.73 to −1.74 for O.", "An imaginary frequency means that in r²SCAN the crystal would distort along that vibration. Moving the atoms along the vibration at 48i cm⁻¹ would lower the space group to Imm2 or Fmm2, or further, depending on how its components are combined.", "The remaining notes are on the crystal's structure and ground state.", "Another structure of this formula, one from the Materials Project in space group Pbca, lies 35 meV per atom below the crystal."]}, "run_times": {"this_property": ["r²SCAN DFPT Γ-point phonons, permittivity and Born charges with their ground state (17 atoms, 49 k-points, further k-points of its own for the field's response): 36 s on 16 vCPUs (AMD EPYC)."]}}